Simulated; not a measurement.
{"material": "amorphous SiO₂/largely crystalline HfO₂ with an oxide layer of 75% Th and 25% Sr", "family": "dipole layers between amorphous silica and largely crystalline hafnia", "design": {"dopant": "Sr", "codopant": "Th", "share": 75}, "added_cations_1e14_per_cm2": {"Sr": 1.81, "Th": 5.44}, "method": "Learned potentials made this structure. NEP89 quenched the two films, and PET-MAD relaxed them, and then, with every mass set to 25 u, melted the middle of the stack at 5000 K, held it at 3200 K for 4.5 ps, cooled it to 1400 K in 9 ps and then to 100 K, and relaxed it. r²SCAN at 500 eV (PAW, Γ point, dipole correction) then relaxed it for up to 12 steps, towards 0.12 eV/Å. Atoms tagged 0 stayed where the potentials put them, and those tagged 2 moved as one body. The undoped stacks' and crystalline oxides' values were calculated beforehand in the DFT code, with the same PAW files. A threshold shift is the vacuum step of a blank, which is the same stack with a layer of HfO₂, less this stack's.", "check_against_measurements": "This method missed its check: for six elements, differences between mean shifts were 0.32 V off, where 0.25 was allowed and predicting no change gives 0.44. That supports a large change's direction, and not its size. The other quantities are unchecked. Measured with Sr alone, in other stacks: the most negative of five caps of unknown dose (Kirsch et al., Applied Physics Letters, 2008), whose shifts were 0.25 to 0.6 V in size (Sivasubramani et al., VLSI Symposium 2007). No measured shift was compared for Th.", "limits": "There is no silicon channel, gate metal or fixed charge, and the layer was put at the interface by hand. The potentials have no explicit long-range electrostatics. PET-MAD's energies favour large dipoles more than r²SCAN's do, so it probably exaggerates differences between layers. The slab's free faces can set its gap. The melt's height is fixed by an assumed volume for each oxide, which the added thickness mostly repeats.", "note": "This is one small glass. Its step scatters from glass to glass by 0.6 to 1.2 V, depending on the layer, so only the mean of many is a prediction. A state's shares are as the DFT code divides it among the atoms, and another division would give other shares.", "zero_of_the_shifts": "The blank only adds HfO₂ to HfO₂, which should shift nothing, yet its vacuum step lies 0.26 ± 0.05 V from that of the stack with no layer, for an unknown cause. So the zero of these shifts is unsure by about that much, and those from the blank were mostly more negative than the measured ones.", "threshold_shift_of_all_cells_V": {"mean": -0.555, "standard_error": 0.072, "cells": 128, "mean_from_the_stack_with_no_layer": -0.291}, "r2SCAN": {"vacuum_step_hafnia_less_silica_eV": -1.802, "slab_gap_eV": 3.554, "highest_filled_state_shares": {"O": 0.91, "Si": 0.01, "Hf": 0.01, "Th": 0.07, "Sr": 0.0}, "lowest_empty_state_shares": {"O": 0.4, "Si": 0.0, "Hf": 0.6, "Th": 0.0, "Sr": 0.0}, "threshold_shift_V": -0.02, "largest_force_left_eV_per_angstrom": 0.588, "dopants": {"Sr": {"effective_coordination_number": 5.34, "oxygen_bond_angstrom": 2.478, "share_of_its_oxygens_on_Si": 0.18, "share_of_its_oxygens_on_Hf": 0.73}, "Th": {"effective_coordination_number": 5.96, "oxygen_bond_angstrom": 2.351, "share_of_its_oxygens_on_Si": 0.5, "share_of_its_oxygens_on_Hf": 0.5}}, "Si_O_Si_bridges": 40, "oxygens_on_one_Si": 16, "O_O_bonds": 0}, "structure_from_the_learned_potentials": {"cell_angstrom": [10.5, 10.5, 29.0], "elements": "O O Si O O O O O O Si Si Si Si O O Si O Si O O O Si Si O O Si O O Si O O O O Si O Si Si O O Si O O O O O O O O Si O O O Si O O O O Si Si Si Si O Si Si O O O O O Si O O Hf O O Hf O Hf Hf O O O Hf Hf O O Hf O Hf O Hf O O O Hf O Hf O O O O O Hf O O O O O O O O O O O O O O O O Hf O O Hf Hf O O O Hf O O Hf Hf O O O Hf O O Hf Hf O Hf Hf Hf O Th Th O Th O O O O O O Sr Sr Th O O O O O Th Th O", "tags": "1100100101001000111011101110101010011110011010010110010101100001001110102121212121212111222222121111122122221112111121111112112222112222122121221111111111111111111111", "positions_angstrom": [[1.351, 3.375, 12.847], [4.329, 8.6, 9.63], [0.344, 5.976, 5.931], [9.718, 9.804, 5.12], [4.612, 2.445, 12.96], [4.152, 6.838, 7.618], [7.251, 0.693, 5.004], [8.643, 4.67, 13.598], [0.529, 8.757, 7.238], [8.217, 9.177, 10.157], [0.458, 9.596, 8.611], [3.5, 6.407, 6.191], [2.603, 5.343, 10.674], [6.832, 5.11, 6.481], [0.654, 3.058, 7.663], [5.507, 4.121, 6.35], [9.089, 6.543, 11.238], [7.768, 6.297, 10.366], [4.99, 2.741, 10.307], [6.113, 8.684, 7.624], [2.968, 2.197, 8.577], [4.139, 3.27, 9.05], [6.017, 6.216, 12.865], [4.323, 5.068, 5.734], [2.122, 0.157, 14.317], [1.549, 10.37, 15.828], [4.673, 7.12, 12.63], [5.189, 3.599, 7.858], [1.338, 2.031, 8.714], [5.562, 2.706, 5.478], [7.278, 7.831, 9.958], [8.28, 10.356, 7.207], [7.172, 10.256, 9.468], [6.818, 10.139, 7.891], [4.544, 0.043, 5.088], [0.623, 3.408, 11.369], [2.377, 4.563, 13.427], [3.264, 9.191, 11.793], [6.567, 5.751, 11.369], [5.759, 1.071, 5.641], [3.595, 9.379, 7.238], [2.502, 6.938, 10.517], [5.932, 0.723, 11.686], [9.48, 6.137, 6.861], [0.813, 8.469, 12.975], [8.721, 3.647, 7.212], [3.735, 7.748, 5.229], [9.635, 9.186, 9.428], [0.486, 8.895, 5.604], [1.031, 2.242, 10.297], [7.897, 5.526, 8.923], [1.92, 6.02, 6.409], [4.563, 8.34, 8.042], [9.535, 3.299, 11.522], [1.916, 9.595, 5.16], [3.407, 4.664, 9.451], [0.292, 7.362, 5.035], [2.844, 8.5, 10.416], [5.644, 2.31, 11.728], [8.717, 0.44, 5.736], [3.476, 9.358, 5.61], [0.119, 4.393, 5.452], [10.071, 3.192, 6.447], [8.466, 3.295, 12.736], [9.642, 1.796, 5.734], [0.574, 0.648, 8.234], [1.718, 9.238, 9.561], [2.706, 0.741, 16.604], [4.813, 9.674, 14.058], [8.234, 5.179, 7.348], [8.27, 9.369, 11.742], [5.866, 0.78, 7.237], [6.586, 5.945, 22.469], [4.021, 6.725, 15.577], [4.837, 7.058, 22.178], [6.539, 6.55, 18.406], [6.584, 4.572, 23.941], [4.58, 4.426, 19.816], [1.338, 3.281, 23.569], [3.081, 5.748, 20.385], [3.088, 4.572, 23.94], [5.365, 8.101, 18.704], [8.337, 8.532, 23.565], [3.316, 1.73, 18.315], [1.339, 9.787, 21.983], [10.386, 3.399, 19.362], [8.556, 4.29, 19.93], [2.749, 3.529, 19.122], [3.086, 5.945, 22.467], [3.086, 9.822, 23.941], [10.087, 0.698, 22.465], [10.087, 4.575, 23.942], [3.087, 2.131, 23.996], [6.587, 7.381, 23.994], [1.378, 9.969, 19.883], [1.338, 4.536, 21.985], [9.859, 6.973, 18.228], [10.019, 5.802, 20.349], [8.428, 5.354, 18.243], [6.624, 10.49, 20.265], [4.813, 5.361, 18.039], [8.335, 4.536, 21.986], [8.337, 3.281, 23.569], [0.092, 0.506, 16.22], [10.087, 2.133, 23.993], [3.086, 7.381, 23.992], [4.837, 1.81, 22.179], [10.087, 7.384, 23.993], [9.961, 0.496, 20.325], [1.097, 5.975, 18.244], [1.662, 5.95, 13.841], [8.335, 9.786, 21.981], [8.99, 2.564, 16.687], [1.794, 8.781, 16.068], [1.31, 1.056, 18.62], [6.556, 3.824, 16.344], [8.336, 7.061, 22.178], [4.352, 2.65, 16.722], [6.562, 5.341, 20.178], [8.761, 0.799, 15.223], [2.885, 8.739, 19.586], [5.124, 2.622, 19.343], [9.881, 1.68, 18.292], [6.586, 0.696, 22.469], [3.272, 3.986, 14.682], [4.802, 0.284, 18.152], [10.086, 9.824, 23.935], [1.338, 8.531, 23.565], [4.836, 9.783, 21.984], [1.338, 1.813, 22.178], [8.421, 9.693, 19.771], [1.333, 4.787, 19.806], [4.838, 4.534, 21.983], [6.588, 2.131, 23.995], [6.587, 9.822, 23.94], [4.837, 8.529, 23.568], [8.667, 9.442, 14.607], [8.336, 1.812, 22.178], [3.086, 0.696, 22.47], [4.828, 4.905, 15.764], [1.336, 7.061, 22.177], [4.724, 9.676, 19.796], [10.086, 5.947, 22.47], [4.838, 3.28, 23.567], [1.073, 4.802, 10.668], [5.662, 9.163, 11.953], [8.4, 4.871, 15.801], [10.481, 8.734, 19.082], [4.057, 1.349, 14.712], [3.196, 0.651, 20.317], [6.714, 6.443, 16.447], [7.019, 3.098, 12.048], [6.766, 0.769, 15.68], [9.543, 6.8, 16.305], [5.88, 5.127, 14.044], [6.498, 8.699, 15.555], [3.042, 7.304, 17.706], [6.542, 1.912, 17.651], [8.062, 2.523, 19.282], [7.009, 7.451, 13.377], [8.78, 2.058, 13.75], [8.058, 7.846, 19.027], [8.445, 0.207, 18.046], [2.757, 8.034, 13.94], [9.405, 7.733, 13.153], [3.282, 4.878, 12.074]]}, "structure_after_r2SCAN": {"cell_angstrom": [10.5, 10.5, 29.0], "elements": "O O Si O O O O O O Si Si Si Si O O Si O Si O O O Si Si O O Si O O Si O O O O Si O Si Si O O Si O O O O O O O O Si O O O Si O O O O Si Si Si Si O Si Si O O O O O Si O O Hf O O Hf O Hf Hf O O O Hf Hf O O Hf O Hf O Hf O O O Hf O Hf O O O O O Hf O O O O O O O O O O O O O O O O Hf O O Hf Hf O O O Hf O O Hf Hf O O O Hf O O Hf Hf O Hf Hf Hf O Th Th O Th O O O O O O Sr Sr Th O O O O O Th Th O", "tags": "1100100101001000111011101110101010011110011010010110010101100001001110102121212121212111222222121111122122221112111121111112112222112222122121221111111111111111111111", "positions_angstrom": [[0.969, 3.355, 12.68], [4.331, 8.581, 9.62], [0.344, 5.976, 5.931], [9.718, 9.804, 5.12], [4.35, 2.593, 12.817], [4.152, 6.838, 7.618], [7.251, 0.693, 5.004], [8.509, 4.368, 13.31], [0.529, 8.757, 7.238], [8.204, 9.129, 10.157], [0.458, 9.596, 8.611], [3.5, 6.407, 6.191], [2.454, 5.313, 10.624], [6.832, 5.11, 6.481], [0.654, 3.058, 7.663], [5.507, 4.121, 6.35], [9.082, 6.433, 11.214], [7.774, 6.225, 10.334], [4.898, 2.39, 10.171], [6.113, 8.684, 7.624], [2.965, 2.163, 8.414], [4.121, 3.172, 9.002], [5.984, 6.005, 12.746], [4.323, 5.068, 5.734], [1.935, -0.066, 13.948], [1.322, 10.174, 15.444], [4.687, 6.937, 12.432], [5.189, 3.599, 7.858], [1.36, 2.006, 8.651], [5.562, 2.706, 5.478], [7.283, 7.764, 9.931], [8.28, 10.356, 7.207], [7.135, 10.22, 9.488], [6.818, 10.139, 7.891], [4.544, 0.043, 5.088], [0.439, 3.377, 11.136], [1.862, 4.528, 13.411], [3.273, 9.074, 11.745], [6.568, 5.588, 11.26], [5.759, 1.071, 5.641], [3.595, 9.379, 7.238], [2.467, 6.889, 10.311], [5.52, 0.6, 12.044], [9.48, 6.137, 6.861], [0.787, 8.227, 12.609], [8.721, 3.647, 7.212], [3.735, 7.748, 5.229], [9.623, 9.204, 9.43], [0.486, 8.895, 5.604], [1.099, 2.208, 10.237], [7.898, 5.484, 8.899], [1.92, 6.02, 6.409], [4.563, 8.34, 8.042], [9.345, 3.2, 11.099], [1.916, 9.595, 5.16], [3.429, 4.516, 9.614], [0.292, 7.362, 5.035], [2.82, 8.453, 10.353], [5.409, 2.187, 11.685], [8.717, 0.44, 5.736], [3.476, 9.358, 5.61], [0.119, 4.393, 5.452], [10.071, 3.192, 6.447], [8.35, 3.054, 12.369], [9.642, 1.796, 5.734], [0.574, 0.648, 8.234], [1.727, 9.257, 9.537], [2.49, 0.465, 16.239], [4.676, 9.316, 13.998], [8.234, 5.179, 7.348], [8.147, 9.275, 11.742], [5.866, 0.78, 7.237], [6.273, 5.679, 22.068], [3.707, 6.42, 15.264], [4.524, 6.792, 21.776], [6.215, 6.314, 18.07], [6.272, 4.306, 23.54], [4.253, 4.168, 19.424], [1.026, 3.015, 23.168], [2.764, 5.51, 19.994], [2.775, 4.306, 23.538], [5.048, 7.861, 18.377], [8.025, 8.266, 23.163], [3.03, 1.5, 17.895], [1.027, 9.521, 21.581], [10.093, 3.186, 18.935], [8.258, 4.066, 19.52], [2.439, 3.306, 18.692], [2.773, 5.679, 22.065], [2.774, 9.556, 23.54], [9.774, 0.432, 22.064], [9.774, 4.309, 23.54], [2.775, 1.865, 23.594], [6.275, 7.115, 23.592], [1.075, 9.756, 19.477], [1.026, 4.27, 21.584], [9.55, 6.779, 17.819], [9.716, 5.565, 19.967], [8.142, 5.167, 17.863], [6.329, 10.276, 19.875], [4.467, 5.139, 17.684], [8.023, 4.27, 21.585], [8.025, 3.015, 23.167], [-0.097, 0.394, 15.84], [9.774, 1.867, 23.592], [2.774, 7.115, 23.59], [4.524, 1.544, 21.777], [9.774, 7.118, 23.591], [9.668, 0.273, 19.937], [0.777, 5.766, 17.841], [1.027, 5.828, 13.881], [8.023, 9.52, 21.58], [8.708, 2.356, 16.278], [1.473, 8.577, 15.696], [1.027, 0.845, 18.234], [6.26, 3.658, 16.244], [8.024, 6.795, 21.776], [4.104, 2.38, 16.292], [6.255, 5.087, 19.808], [8.581, 0.664, 14.828], [2.578, 8.53, 19.209], [4.795, 2.374, 18.951], [9.615, 1.478, 17.874], [6.274, 0.43, 22.067], [2.769, 3.896, 14.598], [4.546, 0.041, 17.755], [9.774, 9.558, 23.533], [1.026, 8.265, 23.164], [4.524, 9.517, 21.582], [1.026, 1.547, 21.777], [8.131, 9.481, 19.366], [1.025, 4.568, 19.382], [4.525, 4.268, 21.582], [6.275, 1.865, 23.593], [6.275, 9.556, 23.538], [4.525, 8.263, 23.166], [8.573, 9.265, 14.458], [8.024, 1.546, 21.776], [2.774, 0.43, 22.068], [4.48, 4.603, 15.489], [1.024, 6.795, 21.775], [4.424, 9.457, 19.399], [9.773, 5.681, 22.068], [4.525, 3.014, 23.166], [0.941, 4.765, 10.451], [5.694, 8.958, 11.908], [7.987, 4.7, 15.428], [10.162, 8.518, 18.71], [3.907, 1.022, 14.279], [2.895, 0.424, 19.925], [6.38, 6.273, 16.148], [6.854, 2.869, 11.816], [6.571, 0.653, 15.258], [9.181, 6.66, 15.905], [5.76, 4.868, 13.876], [6.476, 8.571, 15.476], [2.748, 7.073, 17.354], [6.265, 1.655, 17.292], [7.793, 2.293, 18.893], [7.003, 7.153, 13.36], [8.731, 1.744, 13.24], [7.734, 7.668, 18.57], [8.165, -0.02, 17.641], [2.636, 7.776, 13.675], [9.447, 7.464, 13.2], [2.839, 5.099, 12.188]]}, "run_times": ["melt and quench of 2 cells with the learned potential PET-MAD, 64 runs (166 atoms): 2,112 to 5,669 s each on 4 vCPUs (AMD EPYC, Intel Xeon).", "r²SCAN relaxation, 128 runs (166 atoms): 172 to 1,540 s each on 16 vCPUs (AMD EPYC, Intel Xeon).", "HSE06 single point, 4 runs (166 atoms): 456 to 964 s each on 16 vCPUs (AMD EPYC, Intel Xeon)."]}